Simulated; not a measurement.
{"formula": "TiV2Fe3", "space_group": "P4/mmm", "property": "plasma frequency and Fermi velocity", "method": {"name": "r²SCAN", "program": "The DFT code and BoltzTraP2 26.3.1", "known_error": "In our tests on 28 metals, its plasma frequencies missed the measured ones by 13% in the median and were mostly too high, most of all in the magnets Fe and FeSn, at 1.7 and 2.6 times the measured."}, "notes": ["BoltzTraP2 interpolated the bands from 234 irreducible k-points. The sums over the Fermi surface are at 300 K, without spin–orbit coupling. The plasma frequency is Drude's, unscreened. All electrons are taken to have one mean free path λ, which isn't calculated. Correlations that make electrons heavier are left out.", "These are the figures of the magnetic order that is given, and can change much with that order.", "The remaining notes are on the crystal's structure and ground state.", "r²SCAN puts the magnetic metals Cr, Fe and Co too low in energy beside many of their compounds, so one that has been made can seem unstable, most of all where that element is among its competing phases.", "r²SCAN can give a metal moments that are too large, or that the real one lacks, and can choose the wrong order."], "structure": {"cell": {"a": 2.956, "c": 8.93}, "sites": [["Ti", "1a", 0, 0, 0], ["V", "2g", 0, 0, 0.3347], ["Fe", "1d", 0.5, 0.5, 0.5], ["Fe", "2h", 0.5, 0.5, 0.1765]], "relaxed_in": "r²SCAN", "starting_structure": "a calculated one from the Alexandria database"}, "values": {"plasma_frequency_eV": 4.65, "rms_fermi_velocity_1e5_m_per_s": 3.82, "resistivity_times_mean_free_path_1e-16_ohm_m2": 9.37, "lowest_plasma_frequency_eV": 4.63, "highest_plasma_frequency_eV": 4.69, "resistivity_times_mean_free_path_along_best_axis_1e-16_ohm_m2": 9.24, "resistivity_times_mean_free_path_along_worst_axis_1e-16_ohm_m2": 9.65, "spin_polarisation_of_current_percent": 49}, "ground_state": {"method": "r²SCAN", "program": "dft", "energy_above_hull_meV_per_atom": 38, "magnetic_order": "ferrimagnetic"}, "notes_on_the_results": {"notes": ["The plasma frequency is 4.63 eV in the ab plane and 4.69 along c, with a root mean square of 4.65.", "The resistivity times λ is 9.24 × 10⁻¹⁶ Ω m² in the ab plane and 9.65 along c, with a harmonic mean of 9.37.", "The mean plasma frequency is 4.02 eV for the majority spin and 2.34 eV for the minority spin, which add in squares. In these sums the two spins have 0.40 and 0.34 states per eV and atom, with root-mean-square velocities of 4.49 and 2.83 × 10⁵ m/s. With one relaxation time, the current's spin polarisation is 49%, in favour of the majority spin."]}, "run_times": {"this_property": ["r²SCAN single point with band energies (6 atoms, 1,152 k-points, bands at 105 k-points, spin-polarised): 28 s on 4 vCPUs (AMD EPYC).", "r²SCAN single point with band energies, 2 runs (6 atoms, 1,152 k-points, spin-polarised): 14 s (bands at 234 k-points) and 17 s (bands at 320 k-points) on 16 vCPUs (AMD EPYC).", "BoltzTraP2, band interpolation and Boltzmann transport, 2 runs (6 atoms): 9 s (14 bands, 105 irreducible k-points) and 11 s (15 bands, 234 irreducible k-points) on 4 vCPUs (AMD EPYC).", "Together these used 11 vCPU-minutes."]}}